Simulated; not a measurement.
{"series": "On fluorinated monoclinic ZrO₂(-111), with 18.0 F per nm², one Zr atom takes one SCH₃ after another", "what_changes": "their number", "about": "These values are gathered from the members' own records, and the series may have further members that aren't given here. A pair of members is compared in the methods that have both. The methods disagree on it if two put it in opposite orders, each by more than any stated margin, and it's otherwise too close to tell if one is within that margin. Signs are counted likewise. A percentage is null where the mean size is within the margin. Agreement between methods doesn't show that they're right.", "quantities": [{"quantity": "the energy to take up the last ligand from its acid, in eV", "methods_and_checks": ["A model of a step in thermal atomic layer etching. Materials and reagents are varied systematically, so this pair needn't be a known or workable etch. Each value is the energy of its equation's right side less the left, so a large positive one is a very unfavourable step. What isn't in square brackets is a gas. Each gas is the one written molecule, though some would condense or form dimers, as those of Al and Ga do strongly. Plane-wave PAW DFT, with no zero-point terms. Learned potentials proposed the structures, r²SCAN+rVV10 converged them, and any other method is a single point on those. RPBE has no dispersion term, so can put a state that dispersion binds, as it does a large adsorbed molecule, far too high. This sort missed our check against the temperatures at which chlorosilanes and TiCl₄ begin to etch fluoride powders, which tests only an order. Over 17 cases, the energy of an atom's whole removal from one flat face in r²SCAN+rVV10 put 28 of 38 like pairs (74%) in the measured order, where the mark was 75% and chance gives 50%. Those cases rest on seven slabs, and no other ligand or sort of surface was tested. With two or more ligands on the atom, one search alone can miss a far lower form. "], "members": [{"member": "1", "note": "[surface] + CH₃SH → [Zr with 1 SCH₃] + HF. It starts from a rebuilt surface, 0.85 eV below the prepared one in r²SCAN+rVV10, in which the Zr atom has already come out onto the surface, 6.4 Å from its site, and has 6 F as neighbours. An O and an F have also traded sites 8 Å from that atom, which gives 0.2 eV of that gain. With 1 SCH₃, 1 of the surface's own O has changed site. That state's energy includes this, on which the methods can differ much. With 1 SCH₃, the Zr atom has moved 6.6 Å from its place in the rebuilt surface. The whole face can rebuild to a lower form. Its own record lists a doubt.", "r²SCAN+rVV10": 0.47, "HSE06-D3(BJ)": 0.23, "rev-vdW-DF2": 0.6, "RPBE": 1.75, "ωB97M-V": 0.42}, {"member": "2", "note": "[Zr with 1 SCH₃] + CH₃SH → [Zr with 2 SCH₃] + HF. It starts from a rebuilt surface, 0.85 eV below the prepared one in r²SCAN+rVV10, in which the Zr atom has already come out onto the surface, 6.4 Å from its site, and has 6 F as neighbours. An O and an F have also traded sites 8 Å from that atom, which gives 0.2 eV of that gain. With 1 SCH₃, 1 of the surface's own O has changed site. That state's energy includes this, on which the methods can differ much. With 1 SCH₃, the Zr atom has moved 6.6 Å from its place in the rebuilt surface. With 2 SCH₃, 1 of the surface's own O has changed site. That state's energy includes this, on which the methods can differ much. With 2 SCH₃, the Zr atom has moved 6.6 Å from its place in the rebuilt surface. The whole face can rebuild to a lower form. Its own record lists a doubt.", "r²SCAN+rVV10": 0.55, "HSE06-D3(BJ)": 0.32, "rev-vdW-DF2": 0.52, "RPBE": 0.92, "ωB97M-V": 0.6}, {"member": "3", "note": "[Zr with 2 SCH₃] + CH₃SH → [Zr with 3 SCH₃] + HF. It starts from a rebuilt surface, 0.85 eV below the prepared one in r²SCAN+rVV10, in which the Zr atom has already come out onto the surface, 6.4 Å from its site, and has 6 F as neighbours. An O and an F have also traded sites 8 Å from that atom, which gives 0.2 eV of that gain. With 2 SCH₃, 1 of the surface's own O has changed site. That state's energy includes this, on which the methods can differ much. With 2 SCH₃, the Zr atom has moved 6.6 Å from its place in the rebuilt surface. With 3 SCH₃, 1 of the surface's own O has changed site. That state's energy includes this, on which the methods can differ much. With 3 SCH₃, the Zr atom has moved 6.5 Å from its place in the rebuilt surface. By a learned potential, the surface with 3 SCH₃ on its Zr atom and 3 F fewer is metastable by about 0.2 eV. The whole face can rebuild to a lower form. Its own record lists a doubt.", "r²SCAN+rVV10": 0.8, "HSE06-D3(BJ)": 0.65, "rev-vdW-DF2": 0.78, "RPBE": 1.09, "ωB97M-V": 0.85}, {"member": "4", "note": "[Zr with 3 SCH₃] + CH₃SH → [Zr with 4 SCH₃] + HF. It starts from a rebuilt surface, 0.85 eV below the prepared one in r²SCAN+rVV10, in which the Zr atom has already come out onto the surface, 6.4 Å from its site, and has 6 F as neighbours. An O and an F have also traded sites 8 Å from that atom, which gives 0.2 eV of that gain. With 3 SCH₃, 1 of the surface's own O has changed site. That state's energy includes this, on which the methods can differ much. With 3 SCH₃, the Zr atom has moved 6.5 Å from its place in the rebuilt surface. With 4 SCH₃, 1 of the surface's own O has changed site. That state's energy includes this, on which the methods can differ much. With 4 SCH₃, the Zr atom has moved 6.5 Å from its place in the rebuilt surface. By a learned potential, the surface with 4 SCH₃ on its Zr atom and 4 F fewer is metastable by about 0.2 eV. The whole face can rebuild to a lower form. Its own record lists a doubt.", "r²SCAN+rVV10": 0.76, "HSE06-D3(BJ)": 0.59, "rev-vdW-DF2": 0.74, "RPBE": 1.06, "ωB97M-V": 0.8}], "agreement": {"margin": 0.03, "all methods but RPBE": {"on_each_member's_sign": {"agree": 4, "disagree": 0}, "on_each_pair's_order": {"agree": 5, "disagree": 1}}, "all methods": {"on_each_member's_sign": {"agree": 4, "disagree": 0}, "on_each_pair's_order": {"agree": 2, "disagree": 3, "too_close_to_tell": 1}}, "HSE06-D3(BJ) against r²SCAN+rVV10": {"on_each_member's_sign": {"agree": 4, "disagree": 0}, "on_each_pair's_order": {"agree": 6, "disagree": 0}, "mean_difference": -0.198, "mean_absolute_difference_as_percent_of_the_mean_size": 30.6, "mean_absolute_difference_in_changes_between_members_as_percent_of_their_mean_size": 27.5}, "rev-vdW-DF2 against r²SCAN+rVV10": {"on_each_member's_sign": {"agree": 4, "disagree": 0}, "on_each_pair's_order": {"agree": 5, "disagree": 1}, "mean_difference": 0.015, "mean_absolute_difference_as_percent_of_the_mean_size": 7.8, "mean_absolute_difference_in_changes_between_members_as_percent_of_their_mean_size": 40.0}, "ωB97M-V against r²SCAN+rVV10": {"on_each_member's_sign": {"agree": 4, "disagree": 0}, "on_each_pair's_order": {"agree": 6, "disagree": 0}, "mean_difference": 0.0225, "mean_absolute_difference_as_percent_of_the_mean_size": 7.4, "mean_absolute_difference_in_changes_between_members_as_percent_of_their_mean_size": 25.8}, "RPBE against r²SCAN+rVV10": {"on_each_member's_sign": {"agree": 4, "disagree": 0}, "on_each_pair's_order": {"agree": 2, "disagree": 3, "too_close_to_tell": 1}, "mean_difference": 0.56, "mean_absolute_difference_as_percent_of_the_mean_size": 86.8, "mean_absolute_difference_in_changes_between_members_as_percent_of_their_mean_size": 253.3}}}, {"quantity": "the energy for the atom to leave with its ligands, in eV", "methods_and_checks": ["A model of a step in thermal atomic layer etching. Materials and reagents are varied systematically, so this pair needn't be a known or workable etch. Each value is the energy of its equation's right side less the left, so a large positive one is a very unfavourable step. What isn't in square brackets is a gas. Each gas is the one written molecule, though some would condense or form dimers, as those of Al and Ga do strongly. Plane-wave PAW DFT, with no zero-point terms. Learned potentials proposed the structures, r²SCAN+rVV10 converged them, and any other method is a single point on those. RPBE has no dispersion term, so can put a state that dispersion binds, as it does a large adsorbed molecule, far too high. This sort missed our check against the temperatures at which chlorosilanes and TiCl₄ begin to etch fluoride powders, which tests only an order. Over 17 cases, the energy of an atom's whole removal from one flat face in r²SCAN+rVV10 put 28 of 38 like pairs (74%) in the measured order, where the mark was 75% and chance gives 50%. Those cases rest on seven slabs, and no other ligand or sort of surface was tested. With two or more ligands on the atom, one search alone can miss a far lower form. "], "members": [{"member": "1", "note": "[Zr with 1 SCH₃] → [vacancy] + ZrF₃(SCH₃). It starts from a rebuilt surface, 0.85 eV below the prepared one in r²SCAN+rVV10, in which the Zr atom has already come out onto the surface, 6.4 Å from its site, and has 6 F as neighbours. An O and an F have also traded sites 8 Å from that atom, which gives 0.2 eV of that gain. With 1 SCH₃, 1 of the surface's own O has changed site. That state's energy includes this, on which the methods can differ much. With 1 SCH₃, the Zr atom has moved 6.6 Å from its place in the rebuilt surface. The whole face can rebuild to a lower form. Its own record lists a doubt.", "r²SCAN+rVV10": 3.11, "HSE06-D3(BJ)": 3.12, "rev-vdW-DF2": 2.44, "RPBE": 0.16, "ωB97M-V": 3.27}, {"member": "2", "note": "[Zr with 2 SCH₃] → [vacancy] + ZrF₂(SCH₃)₂. It starts from a rebuilt surface, 0.85 eV below the prepared one in r²SCAN+rVV10, in which the Zr atom has already come out onto the surface, 6.4 Å from its site, and has 6 F as neighbours. An O and an F have also traded sites 8 Å from that atom, which gives 0.2 eV of that gain. With 2 SCH₃, 1 of the surface's own O has changed site. That state's energy includes this, on which the methods can differ much. With 2 SCH₃, the Zr atom has moved 6.6 Å from its place in the rebuilt surface. The whole face can rebuild to a lower form. Its own record lists a doubt.", "r²SCAN+rVV10": 3.47, "HSE06-D3(BJ)": 3.63, "rev-vdW-DF2": 2.84, "RPBE": 0.25, "ωB97M-V": 3.64}, {"member": "3", "note": "[Zr with 3 SCH₃] → [vacancy] + ZrF(SCH₃)₃. It starts from a rebuilt surface, 0.85 eV below the prepared one in r²SCAN+rVV10, in which the Zr atom has already come out onto the surface, 6.4 Å from its site, and has 6 F as neighbours. An O and an F have also traded sites 8 Å from that atom, which gives 0.2 eV of that gain. With 3 SCH₃, 1 of the surface's own O has changed site. That state's energy includes this, on which the methods can differ much. With 3 SCH₃, the Zr atom has moved 6.5 Å from its place in the rebuilt surface. By a learned potential, the surface with 3 SCH₃ on its Zr atom and 3 F fewer is metastable by about 0.2 eV. The whole face can rebuild to a lower form. Its own record lists a doubt.", "r²SCAN+rVV10": 3.5, "HSE06-D3(BJ)": 3.73, "rev-vdW-DF2": 2.89, "RPBE": 0.1, "ωB97M-V": 3.7}, {"member": "4", "note": "[Zr with 4 SCH₃] → [vacancy] + Zr(SCH₃)₄. It starts from a rebuilt surface, 0.85 eV below the prepared one in r²SCAN+rVV10, in which the Zr atom has already come out onto the surface, 6.4 Å from its site, and has 6 F as neighbours. An O and an F have also traded sites 8 Å from that atom, which gives 0.2 eV of that gain. With 4 SCH₃, 1 of the surface's own O has changed site. That state's energy includes this, on which the methods can differ much. With 4 SCH₃, the Zr atom has moved 6.5 Å from its place in the rebuilt surface. By a learned potential, the surface with 4 SCH₃ on its Zr atom and 4 F fewer is metastable by about 0.2 eV. The whole face can rebuild to a lower form. Its own record lists a doubt.", "r²SCAN+rVV10": 3.63, "HSE06-D3(BJ)": 3.91, "rev-vdW-DF2": 3.02, "RPBE": 0.08, "ωB97M-V": 3.83}], "agreement": {"margin": 0.03, "all methods but RPBE": {"on_each_member's_sign": {"agree": 4, "disagree": 0}, "on_each_pair's_order": {"agree": 5, "disagree": 0, "too_close_to_tell": 1}}, "all methods": {"on_each_member's_sign": {"agree": 4, "disagree": 0}, "on_each_pair's_order": {"agree": 1, "disagree": 4, "too_close_to_tell": 1}}, "HSE06-D3(BJ) against r²SCAN+rVV10": {"on_each_member's_sign": {"agree": 4, "disagree": 0}, "on_each_pair's_order": {"agree": 5, "disagree": 0, "too_close_to_tell": 1}, "mean_difference": 0.17, "mean_absolute_difference_as_percent_of_the_mean_size": 5.0, "mean_absolute_difference_in_changes_between_members_as_percent_of_their_mean_size": 55.3}, "rev-vdW-DF2 against r²SCAN+rVV10": {"on_each_member's_sign": {"agree": 4, "disagree": 0}, "on_each_pair's_order": {"agree": 5, "disagree": 0, "too_close_to_tell": 1}, "mean_difference": -0.63, "mean_absolute_difference_as_percent_of_the_mean_size": 18.4, "mean_absolute_difference_in_changes_between_members_as_percent_of_their_mean_size": 12.6}, "ωB97M-V against r²SCAN+rVV10": {"on_each_member's_sign": {"agree": 4, "disagree": 0}, "on_each_pair's_order": {"agree": 5, "disagree": 0, "too_close_to_tell": 1}, "mean_difference": 0.183, "mean_absolute_difference_as_percent_of_the_mean_size": 5.3, "mean_absolute_difference_in_changes_between_members_as_percent_of_their_mean_size": 9.4}, "RPBE against r²SCAN+rVV10": {"on_each_member's_sign": {"agree": 4, "disagree": 0}, "on_each_pair's_order": {"agree": 1, "disagree": 3, "too_close_to_tell": 2}, "mean_difference": -3.28, "mean_absolute_difference_as_percent_of_the_mean_size": 95.7, "mean_absolute_difference_in_changes_between_members_as_percent_of_their_mean_size": 124.5}}}, {"quantity": "the energy of the whole removal from this site, in eV", "methods_and_checks": ["A model of a step in thermal atomic layer etching. Materials and reagents are varied systematically, so this pair needn't be a known or workable etch. Each value is the energy of its equation's right side less the left, so a large positive one is a very unfavourable step. What isn't in square brackets is a gas. Each gas is the one written molecule, though some would condense or form dimers, as those of Al and Ga do strongly. Plane-wave PAW DFT, with no zero-point terms. Learned potentials proposed the structures, r²SCAN+rVV10 converged them, and any other method is a single point on those. RPBE has no dispersion term, so can put a state that dispersion binds, as it does a large adsorbed molecule, far too high. This sort missed our check against the temperatures at which chlorosilanes and TiCl₄ begin to etch fluoride powders, which tests only an order. Over 17 cases, the energy of an atom's whole removal from one flat face in r²SCAN+rVV10 put 28 of 38 like pairs (74%) in the measured order, where the mark was 75% and chance gives 50%. Those cases rest on seven slabs, and no other ligand or sort of surface was tested. With two or more ligands on the atom, one search alone can miss a far lower form. "], "members": [{"member": "1", "note": "[surface] + CH₃SH → [vacancy] + ZrF₃(SCH₃) + HF. It starts from a rebuilt surface, 0.85 eV below the prepared one in r²SCAN+rVV10, in which the Zr atom has already come out onto the surface, 6.4 Å from its site, and has 6 F as neighbours. An O and an F have also traded sites 8 Å from that atom, which gives 0.2 eV of that gain. The whole face can rebuild to a lower form. Its own record lists a doubt.", "r²SCAN+rVV10": 3.58, "HSE06-D3(BJ)": 3.34, "rev-vdW-DF2": 3.04, "RPBE": 1.91, "ωB97M-V": 3.69}, {"member": "2", "note": "[surface] + 2 CH₃SH → [vacancy] + ZrF₂(SCH₃)₂ + 2 HF. It starts from a rebuilt surface, 0.85 eV below the prepared one in r²SCAN+rVV10, in which the Zr atom has already come out onto the surface, 6.4 Å from its site, and has 6 F as neighbours. An O and an F have also traded sites 8 Å from that atom, which gives 0.2 eV of that gain. The whole face can rebuild to a lower form. Its own record lists a doubt.", "r²SCAN+rVV10": 4.5, "HSE06-D3(BJ)": 4.17, "rev-vdW-DF2": 3.96, "RPBE": 2.92, "ωB97M-V": 4.66}, {"member": "3", "note": "[surface] + 3 CH₃SH → [vacancy] + ZrF(SCH₃)₃ + 3 HF. It starts from a rebuilt surface, 0.85 eV below the prepared one in r²SCAN+rVV10, in which the Zr atom has already come out onto the surface, 6.4 Å from its site, and has 6 F as neighbours. An O and an F have also traded sites 8 Å from that atom, which gives 0.2 eV of that gain. The whole face can rebuild to a lower form. Its own record lists a doubt.", "r²SCAN+rVV10": 5.33, "HSE06-D3(BJ)": 4.94, "rev-vdW-DF2": 4.79, "RPBE": 3.86, "ωB97M-V": 5.56}, {"member": "4", "note": "[surface] + 4 CH₃SH → [vacancy] + Zr(SCH₃)₄ + 4 HF. It starts from a rebuilt surface, 0.85 eV below the prepared one in r²SCAN+rVV10, in which the Zr atom has already come out onto the surface, 6.4 Å from its site, and has 6 F as neighbours. An O and an F have also traded sites 8 Å from that atom, which gives 0.2 eV of that gain. The whole face can rebuild to a lower form. Its own record lists a doubt.", "r²SCAN+rVV10": 6.23, "HSE06-D3(BJ)": 5.7, "rev-vdW-DF2": 5.66, "RPBE": 4.9, "ωB97M-V": 6.49}], "agreement": {"margin": 0.03, "all methods but RPBE": {"on_each_member's_sign": {"agree": 4, "disagree": 0}, "on_each_pair's_order": {"agree": 6, "disagree": 0}}, "all methods": {"on_each_member's_sign": {"agree": 4, "disagree": 0}, "on_each_pair's_order": {"agree": 6, "disagree": 0}}, "HSE06-D3(BJ) against r²SCAN+rVV10": {"on_each_member's_sign": {"agree": 4, "disagree": 0}, "on_each_pair's_order": {"agree": 6, "disagree": 0}, "mean_difference": -0.373, "mean_absolute_difference_as_percent_of_the_mean_size": 7.6, "mean_absolute_difference_in_changes_between_members_as_percent_of_their_mean_size": 10.6}, "rev-vdW-DF2 against r²SCAN+rVV10": {"on_each_member's_sign": {"agree": 4, "disagree": 0}, "on_each_pair's_order": {"agree": 6, "disagree": 0}, "mean_difference": -0.548, "mean_absolute_difference_as_percent_of_the_mean_size": 11.2, "mean_absolute_difference_in_changes_between_members_as_percent_of_their_mean_size": 1.0}, "ωB97M-V against r²SCAN+rVV10": {"on_each_member's_sign": {"agree": 4, "disagree": 0}, "on_each_pair's_order": {"agree": 6, "disagree": 0}, "mean_difference": 0.19, "mean_absolute_difference_as_percent_of_the_mean_size": 3.9, "mean_absolute_difference_in_changes_between_members_as_percent_of_their_mean_size": 5.9}, "RPBE against r²SCAN+rVV10": {"on_each_member's_sign": {"agree": 4, "disagree": 0}, "on_each_pair's_order": {"agree": 6, "disagree": 0}, "mean_difference": -1.51, "mean_absolute_difference_as_percent_of_the_mean_size": 30.8, "mean_absolute_difference_in_changes_between_members_as_percent_of_their_mean_size": 12.9}}}]}